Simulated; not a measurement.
{"formula": "KLiPuSe3", "space_group": "Cmcm", "property": "magnetic ordering temperature, exchange couplings and magnons", "method": {"name": "r²SCAN+rVV10 fit to collinear orders' energies, with a classical Monte Carlo", "program": "The DFT code and UppASD 6.0.2", "known_error": "Our tests had too few crystals with such spins to give its error."}, "notes": ["These values belong to the calculated collinear order, which may well not be the real one, and another order would have others.", "The couplings are from the energies of collinear orders, with the relaxed crystal held. 12 runs were made, in cells of up to 24 atoms. The k-meshes have 32 to 81 points.", "The Curie–Weiss temperature is much rougher than an ordering temperature, and can have the wrong sign where couplings compete.", "With the same couplings, quantum spins S would have mean-field and Curie–Weiss temperatures (S + 1)/S times as large as these classical ones.", "The remaining notes are on the crystal's structure and ground state.", "A partly filled 5f shell has several states in r²SCAN, and a calculation can end in one that is up to 0.1 eV per atom above the lowest, with another gap and another ranking of the magnetic orders.", "r²SCAN puts the filled 5f levels of plutonium too high and the empty ones too low, so the real gap may be much wider than r²SCAN's.", "The ground state's band edges weren't searched for again with spin–orbit coupling, so its gap with that may be too wide. The ground state's two gaps alone don't show whether spin–orbit coupling has inverted the bands.", "r²SCAN+rVV10 can choose the wrong magnetic order, or give one to a crystal that really has none."], "caution": "Some of these results are doubtful; see the notes after them.", "values": {"neel_temperature_K": null}, "structure": {"cell": {"a": 4.237, "b": 13.899, "c": 10.843}, "sites": [["K", "4c", 0, 0.2574, 0.25], ["Li", "4c", 0, 0.5372, 0.25], ["Pu", "4a", 0, 0, 0], ["Se", "4c", 0, 0.9392, 0.25], ["Se", "8f", 0, 0.3716, 0.5517]], "relaxed_in": "r²SCAN+rVV10", "starting_structure": "a calculated one from the Open Quantum Materials Database"}, "ground_state": {"method": "r²SCAN+rVV10", "program": "dft", "energy_above_hull_meV_per_atom": 17, "magnetic_order": "antiferromagnetic", "kind_of_order_is_decided_in_this_method": false}, "notes_on_the_results": {"notes": ["The fit is too poor for any of the figures below to be given as a value. Such a misfit comes from couplings of more than two spins, from orbitals that are filled differently in different orders, or from longer couplings than could be fitted.", "They are fitted to E = −Σ J e·e over pairs of unit vectors, so a positive J favours parallel spins. There are 4 couplings, out to 7.3 Å, which take in those of longer bonds. Of the couplings, 1 is too small to tell from none, and taken as none. The model lacks a coupling between spins two steps apart along a row of neighbours, at 8.5 Å, which no order in a merely doubled cell can show. The fit misses the energies by 18 meV per spin, where those energies span 150 meV per spin. The spins are Pu 4.0 μB, by the orders' net moments. Spin–orbit coupling is left out, and the functional describes the f moments of Pu badly, so what follows may be far from the truth.", "The chief couplings in meV, each with the first atom's number of such neighbours: Pu–Pu +21.3 (2 at 4.24 Å), −15.7 (2 at 5.42 Å), +20.2 (4 at 6.88 Å).", "All of one atom's couplings add up to: Pu +92.0 meV.", "In the model this order is stable against every small turn, so no spiral, canting or other order lies lower.", "In a classical Monte Carlo (UppASD) it orders at 190 K, against 356 K in mean field. In one direction its order has next to no stiffness, since its layers or chains are hardly coupled or since couplings cancel, and a lone layer or chain of such spins never quite orders. So the Monte Carlo's figure is only an estimate: the temperature at which the order spreads across the finite sample that was simulated, or across one of its layers. Whether and where the real crystal orders would depend on its anisotropy and on quantum fluctuations, which are left out. The Curie–Weiss temperature is +356 K for these classical spins.", "Magnons, by UppASD's linear spin-wave theory without anisotropy: their band is 123 meV wide, and a softer mode lies below the long waves, so no speed is given for them.", "The remaining notes are on the crystal's structure and ground state.", "The ground state's moments on plutonium are the spins alone, without the orbital moments that spin–orbit coupling brings. The real moments on plutonium, and their order, may be quite different, or they may vanish.", "The magnetic order is undecided, since the lowest states are too close to rank with confidence."]}, "run_times": {"this_property": ["r²SCAN+rVV10 single point, 12 runs (spin-polarised): from 63 s (12 atoms, 81 k-points) to 25 min (24 atoms, 32 k-points) on 16 vCPUs, summing to 76 min.", "UppASD, classical Heisenberg Monte Carlo temperature scan with the model's ground state and spin waves (4 spins and 16 couplings per cell, supercells of some thousands of spins): 31 s on 16 vCPUs (AMD EPYC).", "Together these used 20 vCPU-hours."]}}